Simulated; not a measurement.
{"formula": "BaEuI4", "space_group": "C2/c", "property": "band gap", "method": {"name": "HSE06, without phonons or spin–orbit coupling, but for the values that name the coupling", "program": "our DFT code", "known_error": "In our tests on three rock-salt chalcogenides of divalent europium, HSE06's gap was 1 to 1.5 eV narrower than the measured one, and we have no test on its other compounds."}, "notes": ["The least direct gap is taken within one spin.", "With divalent europium this gap depends on the code: VASP's is usually about 0.3 eV narrower than our DFT code's.", "HSE06's band edges were sought on its k-mesh, at points where the ground state's bands lie at or near their edges, and where its own levels pointed to a narrower gap. So a place that symmetry doesn't fix is usually taken from those bands, and is only rough.", "That is with the moments along c, and is only an estimate, since a magnet's band edges may be other states in the two methods.", "Coordinates of k are in the reciprocal axes of the conventional cell.", "The remaining notes are on the crystal's structure and ground state.", "r²SCAN can make the volume of a compound of divalent Eu 5% too small.", "r²SCAN puts europium's filled 4f states too high, so the real gap may be much wider than r²SCAN's.", "r²SCAN+rVV10 can choose the wrong magnetic order, or give one to a crystal that really has none."], "caution": "The crystal's structure or ground state is in some doubt; see the notes after the results.", "structure": {"cell": {"a": 10.282, "b": 16.563, "c": 8.068, "beta": 127.99}, "sites": [["Ba", "4e", 0, 0.1354, 0.25], ["Eu", "4e", 0, 0.5759, 0.25], ["I", "8f", 0.1428, 0.2847, 0.6359], ["I", "8f", 0.2336, 0.0343, 0.7529]], "relaxed_in": "r²SCAN+rVV10", "starting_structure": "a calculated one from the Alexandria database"}, "values": {"band_gap_eV": 3.69, "gap_type": "indirect", "valence_top_at": "Γ", "conduction_bottom_at": "near k = (0.2, 1, 0.18)", "least_direct_gap_eV": 3.74, "least_direct_gap_at": "near k = (0.2, 1, 0.18)", "band_gap_with_spin_orbit_eV": 3.42}, "ground_state": {"method": "r²SCAN+rVV10", "program": "our DFT code", "energy_above_hull_meV_per_atom": 37, "band_gap_eV": 1.59, "band_gap_with_spin_orbit_eV": 1.32, "magnetic_order": "ferromagnetic", "kind_of_order_is_decided_in_this_method": false}, "notes_on_the_results": {"notes": ["Both edges belong to the majority spin.", "The gap with spin–orbit coupling is HSE06's, less the 0.27 eV that the coupling takes from the gap in r²SCAN+rVV10 on this structure.", "The remaining notes are on the crystal's structure and ground state.", "Another structure of this formula, one built by analogy in space group C2/c too but with its atoms arranged differently, lies 10 meV per atom below the crystal.", "The magnetic order is undecided, since the lowest states are too close to rank with confidence.", "The gap depends on the order: in r²SCAN+rVV10 and on the same k-points, another state, with opposed spins and no net moment, has a gap that is 0.06 eV wider."]}, "run_times": {"this_property": ["Our DFT code, HSE06 single point with band energies (12 atoms, 16 k-points, bands at 3 k-points, spin-polarised): 80 s on 16 vCPUs (Intel Xeon)."]}}